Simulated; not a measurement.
{"formula": "MnIn2F5", "space_group": "Pbcn", "property": "relaxed structure and formation energy", "method": {"name": "r²SCAN+U (U = 1.7 eV on Mn)", "program": "dft", "known_error": "On oxides and halides with a U in our tests, it missed measured formation enthalpies by 0.03 eV per atom and volumes by 1% on average. Its competing phases and elements may have used any of our builds. Put on one zero, their energies agreed within 0.13 meV per atom in nine of ten, but about one magnetic run in fifty ended in another state."}, "notes": ["A learned potential took the relaxation's first steps, and DFT finished it. No distortion of lower symmetry was looked for, except any that an order of spins or orbitals brings, so the crystal may be unstable against one.", "The hull is built from a list of measured and predicted phases of these elements, in the same method. Most of those were relaxed by a learned potential and then loosely by DFT, which in a few left the potential's cell as it was.", "The energies of the metals with a U, and of O₂, F₂ and Cl₂, each have a shift that is fitted to measured formation enthalpies.", "In our tests on fluorides of Cr and Co, the method favoured the metal's higher valence by about 0.2 eV per metal atom, which bears on the energy above the hull.", "The states at the Fermi level are averaged over about 0.1 eV.", "A label such as F1 counts that element's sites, in the structure's order.", "The formation energy is relative to Mn's fitted energy, tetragonal In and F₂'s fitted energy.", "Our list of phases has no other structure of this formula, so none was compared.", "r²SCAN+U can choose the wrong magnetic order, or give one to a crystal that really has none."], "caution": "Some of these results are doubtful; see the notes after them.", "structure": {"cell": {"a": 8.068, "b": 11.446, "c": 5.906}, "sites": [["Mn", "4c", 0, 0.0625, 0.25], ["In", "8d", 0.112, 0.3478, 0.5504], ["F", "4c", 0, 0.4327, 0.25], ["F", "8d", 0.1448, 0.0576, 0.9462], ["F", "8d", 0.1687, 0.1983, 0.3249]], "relaxed_in": "r²SCAN+U (U = 1.7 eV on Mn)", "before_relaxation": {"source": "a calculated one from the Alexandria database", "space_group": "Pbcn", "cell": {"a": 8.272, "b": 11.72, "c": 5.924}, "sites": [["Mn", "4c", 0, 0.0641, 0.25], ["In", "8d", 0.1161, 0.3498, 0.5533], ["F", "4c", 0, 0.4323, 0.25], ["F", "8d", 0.1413, 0.0578, 0.9445], ["F", "8d", 0.1679, 0.1968, 0.3343]]}}, "values": {"formation_energy_eV_per_atom": -2.391, "energy_above_hull_meV_per_atom": 130, "band_gap_eV": 0.0, "states_at_fermi_level_per_eV_per_atom": 0.21, "unenhanced_sommerfeld_coefficient_mJ_per_K2_per_mol_of_atoms": 0.49, "density_g_per_cm3": 4.62, "volume_Å3_per_atom": 17.04, "magnetic_order": "antiferromagnetic", "kind_of_order_is_decided_in_this_method": false, "net_moment_μB_per_formula_unit": 0.0, "dimensions_of_bonding": 3, "is_polar": false, "nearest_neighbours_Å": {"Mn–F": 2.11, "In–F": 2.22}, "neighbours": {"Mn": "6 F (2 at 2.11 and 4 at 2.14 Å) [MnF₆ octahedron, angles 80 to 101°]", "In": "4 F (2 at 2.22, 1 at 2.32 and 1 at 2.46 Å) and 1 In at 2.97 Å [InF₄, all to one side, with angles of 71 to 156°; 1 more F at 2.92 Å]", "F1": "2 In at 2.22 Å (128° apart)", "F2": "2 Mn at 2.14 Å and 1 In at 2.32 Å", "F3": "1 Mn at 2.11 Å and 2 In at 2.22 and 2.46 Å"}, "shortest_distances_of_other_pairs_Å": {"Mn–Mn": 3.28, "Mn–In": 3.5}, "lowest_mixture_of_other_formulas": [{"formula": "InF2", "space_group": "C2/c", "share_of_atoms": 0.562, "formation_energy_eV_per_atom": -2.512, "structure_is_from": "Alexandria"}, {"formula": "MnF2", "space_group": "P4_2/mnm", "share_of_atoms": 0.375, "formation_energy_eV_per_atom": -2.953, "structure_is_from": "the Materials Project"}, {"formula": "In", "share_of_atoms": 0.062}], "energy_above_that_mixture_meV_per_atom": 130}, "notes_on_the_results": {"notes": ["Through its 6 F, Mn shares edges with 2 Mn and 2 In, and corners with 4 In. Through its 4 F, In shares an edge with 1 Mn, and corners with 2 Mn and 3 In (In–F–In 128 to 135°).", "The magnetic order is undecided, since the lowest states are too close to rank with confidence.", "Occupations of the d shells' natural orbitals, out of 1 for each spin, with U = 1.7 eV on Mn: Mn, majority 1.00 × 3, 0.99 × 2 and minority 0.07 × 2, 0.03, 0.02 × 2.", "The electrons with a U may settle in several states, and this is the lowest that a search found in this cell.", "Its Fermi level lies about 0.4 eV above a gap of about 2.0 eV, with 8 electrons between them for every 64 atoms, and about 1.0 eV below a gap of about 0.4 eV, with 8 holes between them for every 64 atoms.", "The crystal comes out as a metal with its U, which suits insulators: a U favours moments, and an order of charges or orbitals that would open a gap can be missed."]}, "run_times": {"relaxation_and_ground_state": ["The learned potential PET-OMat, first guess at the structure, which DFT may not use (32 atoms): 8 s on 4 vCPUs (Intel Xeon).", "r²SCAN+U single point, 2 runs (32 atoms, 16 k-points, spin-polarised): 57 to 71 s each on 4 vCPUs (Intel Xeon).", "r²SCAN+U single point, 18 runs (spin-polarised): from 11 s (32 atoms, 48 k-points, light settings) to 13 min (64 atoms, 108 k-points) on 16 vCPUs, summing to 33 min.", "r²SCAN+U search for the lowest filling of the orbitals (32 atoms, 4 k-points, spin-polarised, light settings): 2.3 min on 4 vCPUs (Intel Xeon).", "r²SCAN+U search for the lowest filling of the orbitals (64 atoms, 4 k-points, spin-polarised, light settings): 15 s on 16 vCPUs (AMD EPYC).", "r²SCAN+U relaxation (32 atoms, 80 k-points, spin-polarised, 6 steps): 39 s on 16 vCPUs (AMD EPYC).", "r²SCAN+U single point with band energies (64 atoms, 108 k-points, bands at 75 k-points, spin-polarised): 4.6 min on 16 vCPUs (AMD EPYC).", "Together these used 11 vCPU-hours."]}}